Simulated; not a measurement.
{"formula": "NbV2Ir3", "space_group": "P4/mmm", "property": "plasma frequency and Fermi velocity", "method": {"name": "r²SCAN", "program": "The DFT code and BoltzTraP2 26.3.1", "known_error": "In our tests on 28 metals, its plasma frequencies missed the measured ones by 13% in the median and were mostly too high, most of all in the magnets Fe and FeSn, at 1.7 and 2.6 times the measured."}, "notes": ["BoltzTraP2 interpolated the bands from 546 irreducible k-points. The sums over the Fermi surface are at 300 K, without spin–orbit coupling. The plasma frequency is Drude's, unscreened. All electrons are taken to have one mean free path λ, which isn't calculated. Correlations that make electrons heavier are left out.", "These are the figures of the magnetic order that is given, and can change much with that order.", "The remaining notes are on the crystal's structure and ground state.", "r²SCAN can give a metal moments that are too large, or that the real one lacks, and can choose the wrong order."], "caution": "The crystal's structure or ground state is in some doubt; see the notes after the results.", "values": {"plasma_frequency_eV": 5.96, "rms_fermi_velocity_1e5_m_per_s": 4.99, "resistivity_times_mean_free_path_1e-16_ohm_m2": 7.71, "lowest_plasma_frequency_eV": 4.85, "highest_plasma_frequency_eV": 6.44, "resistivity_times_mean_free_path_along_best_axis_1e-16_ohm_m2": 6.56, "resistivity_times_mean_free_path_along_worst_axis_1e-16_ohm_m2": 11.9, "spin_polarisation_of_current_percent": 4}, "structure": {"cell": {"a": 2.801, "c": 11.051}, "sites": [["Nb", "1a", 0, 0, 0], ["V", "2g", 0, 0, 0.3379], ["Ir", "1d", 0.5, 0.5, 0.5], ["Ir", "2h", 0.5, 0.5, 0.1846]], "relaxed_in": "r²SCAN", "starting_structure": "a calculated one from the Alexandria database"}, "ground_state": {"method": "r²SCAN", "program": "dft", "energy_above_hull_meV_per_atom": 43, "magnetic_order": "ferromagnetic", "kind_of_order_is_decided_in_this_method": false}, "notes_on_the_results": {"notes": ["The plasma frequency is 6.44 eV in the ab plane and 4.85 along c, with a root mean square of 5.96.", "The resistivity times λ is 6.56 × 10⁻¹⁶ Ω m² in the ab plane and 11.9 along c, with a harmonic mean of 7.71.", "The mean plasma frequency is 4.30 eV for the majority spin and 4.12 eV for the minority spin, which add in squares. In these sums the two spins have 0.43 and 0.36 states per eV and atom, with root-mean-square velocities of 4.88 and 5.11 × 10⁵ m/s. With one relaxation time, the current's spin polarisation is 4%, in favour of the majority spin.", "The remaining notes are on the crystal's structure and ground state.", "The magnetic order is undecided, since the lowest states are too close to rank with confidence."]}, "run_times": {"this_property": ["r²SCAN single point with band energies, 5 runs (6 atoms, 1,600 k-points, spin-polarised): from 8 s (bands at 225 k-points) to 20 s (bands at 320 k-points) on 16 vCPUs (AMD EPYC), summing to 78 s.", "BoltzTraP2, band interpolation and Boltzmann transport, 3 runs (6 atoms, 19 bands): from 31 s (98 irreducible k-points) to 44 s (546 irreducible k-points) on 4 vCPUs (AMD EPYC), summing to 1.8 min.", "Together these used 28 vCPU-minutes."]}}